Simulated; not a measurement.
{"formula": "V6MoGe", "space_group": "Cmmm", "property": "electric field gradients and quadrupole couplings", "method": {"name": "r²SCAN", "program": "dft", "known_error": "In our tests on 74 crystals, 83 quadrupole couplings of various elements lay typically 10% from the measured ones, and within 25% four times in five, though small ones can be far off."}, "notes": ["The gradients are for atoms at rest. Vzz is the tensor's principal value of largest size. A coupling is the size of eQVzz/h, for the isotope's tabulated quadrupole moment Q (Stone, IAEA, INDC(NDS)-0833, 2021). A site's number counts its element's sites in the structure's order."], "caution": "Some of these results are doubtful; see the notes after them.", "structure": {"cell": {"a": 6.005, "b": 8.522, "c": 4.234}, "sites": [["V", "4e", 0.25, 0.25, 0], ["V", "4h", 0.2357, 0, 0.5], ["V", "4j", 0, 0.2615, 0.5], ["Mo", "2a", 0, 0, 0], ["Ge", "2b", 0.5, 0, 0]], "relaxed_in": "r²SCAN", "starting_structure": "a calculated one from the Alexandria database"}, "values": {"sites": {"V1": {"Vzz_1e21_V_per_m2": 3.38, "asymmetry": 0.17, "Vzz_axis": "towards a neighbouring Ge", "isotope": "51V", "quadrupole_coupling_size_MHz": 4.25, "highest_NQR_line_MHz": 0.908}, "V2": {"Vzz_1e21_V_per_m2": -2.01, "asymmetry": 0.94, "Vzz_axis": "along b", "isotope": "51V", "quadrupole_coupling_size_MHz": 2.53, "highest_NQR_line_MHz": 0.489}, "V3": {"Vzz_1e21_V_per_m2": -2.86, "asymmetry": 0.31, "Vzz_axis": "along a", "isotope": "51V", "quadrupole_coupling_size_MHz": 3.6, "highest_NQR_line_MHz": 0.763}, "Mo": {"Vzz_1e21_V_per_m2": 11.8, "asymmetry": 0.35, "isotope": "95Mo", "quadrupole_coupling_size_MHz": 6.28, "highest_NQR_line_MHz": 1.84}, "Ge": {"Vzz_1e21_V_per_m2": -2.91, "asymmetry": 0.49, "isotope": "73Ge", "quadrupole_coupling_size_MHz": 13.8, "highest_NQR_line_MHz": 2.26}}}, "ground_state": {"method": "r²SCAN", "program": "dft", "energy_above_hull_meV_per_atom": 41, "magnetic_order": "none"}, "notes_on_the_results": {"notes": ["By Löwdin's projections, V1's d orbitals hold 4.02 electrons, and dxy + dx²−y² − (dxz + dyz)/2 − dz² is +0.18, with z along the axis of Vzz; V2's d orbitals hold 4.00 electrons, and dxy + dx²−y² − (dxz + dyz)/2 − dz² is −0.11, with z along the axis of Vzz; V3's d orbitals hold 4.00 electrons, and dxy + dx²−y² − (dxz + dyz)/2 − dz² is −0.09, with z along the axis of Vzz. These counts move charge from anions to cations, so they compare only between sites with like neighbours, and to about 0.03 electron. A positive imbalance makes Vzz more positive, but uneven p orbitals, which aren't counted, often outweigh it.", "At Mo and Ge, a coarser mesh of k-points may change the gradient by up to a quarter, or by 0.04 × 10²¹ V/m² where it is small.", "Where the asymmetry is near 1, Vzz's sign and axis say little."]}, "run_times": {"this_property": ["r²SCAN single point with electric field gradients, 2 runs (8 atoms): 15 s (3,920 k-points) and 15 s (1,728 k-points) on 16 vCPUs (AMD EPYC).", "r²SCAN single point (8 atoms, 768 k-points): 30 s on 4 vCPUs (AMD EPYC).", "Together these used 10 vCPU-minutes."]}}